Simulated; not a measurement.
{"formula": "CsCoF4", "space_group": "I4/mcm", "property": "band gap", "method": {"name": "HSE06, without phonons or spin–orbit coupling", "program": "dft", "known_error": "In our tests on 44 magnetic insulators of 3d metals, HSE06 missed the measured gap, mostly an edge of absorption, by 0.7 eV on average, and was usually too wide."}, "notes": ["Excitations within a partly filled d shell can absorb light far below this gap.", "Coordinates of k are in the reciprocal axes of the conventional cell.", "The remaining notes are on the crystal's structure and ground state.", "A measured crystal that otherwise matches it is reported with a distortion to a lower symmetry, which the calculated one lacks.", "r²SCAN+U can choose the wrong magnetic order, or give one to a crystal that really has none."], "caution": "The crystal's structure or ground state is in some doubt; see the notes after the results.", "structure": {"cell": {"a": 12.544, "c": 12.955}, "sites": [["Cs", "4a", 0, 0, 0.25], ["Cs", "16l", 0.1612, 0.6612, 0.1763], ["Co", "4d", 0, 0.5, 0], ["Co", "16k", 0.0769, 0.2082, 0], ["F", "8g", 0, 0.5, 0.1405], ["F", "8h", 0.2783, 0.7783, 0], ["F", "16k", 0.0011, 0.6558, 0], ["F", "16k", 0.0665, 0.856, 0], ["F", "32m", 0.0797, 0.2093, 0.1409]], "relaxed_in": "r²SCAN+U (U = 2.3 eV on Co)", "starting_structure": "a measured one from the Crystallography Open Database"}, "values": {"band_gap_eV": 4.24, "gap_type": "direct", "valence_top_at": "zone-boundary point k = (0.5, 0, 0.5)", "conduction_bottom_at": "zone-boundary point k = (0.5, 0, 0.5)", "least_direct_gap_eV": 4.24, "sizes_of_the_largest_moments_within_atomic_spheres_μB": {"Co": 3.14, "F": 0.16}}, "ground_state": {"method": "r²SCAN+U", "program": "dft", "energy_above_hull_meV_per_atom": 0, "band_gap_eV": 2.62, "magnetic_order": "antiferromagnetic"}, "notes_on_the_results": {"notes": ["The conduction bands are as low at the zone-boundary point k = (0.5, 0.5, 0), to within 0.01 eV.", "The remaining notes are on the crystal's structure and ground state.", "An atom of Co has a shortest bond of 1.82 Å, against 1.68 in the starting structure. So it may have ended in a higher spin state than the real crystal's, and then the structure, moments and gap aren't the real one's.", "The crystal's relaxation began in space group I-4c2 with 60 atoms in the primitive cell, and ended within 0.03 Å of the higher symmetry of space group I4/mcm."]}, "run_times": {"this_property": ["HSE06 single point with band energies (60 atoms, 4 k-points, bands at 2 k-points, spin-polarised): 2.7 min on 32 vCPUs (Intel Xeon)."]}}